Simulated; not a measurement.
{"formula": "Zr6O11", "space_group": "Pmm2", "property": "surface energy and band edges", "of": {"face": "(0 1 0)", "terminations": ["Zr3O5, with Zr3O6 at 1.80 Å beneath it as cut", "Zr3O6, with Zr3O5 at 1.80 Å beneath it as cut"]}, "method": {"name": "r²SCAN on a slab, with HSE06 for the band edges that are marked so", "program": "dft", "known_error": "In our tests on ten faces, ionisation energies were on average 0.4 eV off in HSE06 and 0.8 in r²SCAN, and up to 1.1 and 1.7 too low (MgO), and seven faces' affinities 0.3 and 0.4 eV off on average, and up to 0.9 and 1.2; the surface energy is untested."}, "notes": ["The band edges are the crystal's own, and leave out the face's states in the gap, which either side may hold.", "The cut breaks 19.6 Zr–O (2.04 to 2.42 Å) bonds per nm², for the two new faces together.", "The slab's two sides differ, so its energy and stress are their means, and any pair of numbers is in the order of the terminations.", "The slab is bare and stoichiometric. A learned potential (PET-OMat) chose its cut and starting positions, from which r²SCAN relaxed it, with its middle held. A reconstruction may have been missed."], "caution": "Some of these results are doubtful; see the notes after them.", "values": {"mean_surface_energy_J_per_m2": 1.41, "ionisation_energy_eV": [3.09, 2.83], "electron_affinity_eV": [2.4, 2.15], "ionisation_energy_hse06_eV": [3.23, 2.94], "electron_affinity_hse06_eV": [2.07, 1.78], "filled_surface_states_above_valence_top_eV": 0.2, "mean_tensile_surface_stress_averaged_over_directions_N_per_m": 1.7, "outer_atoms_move_out_from_slab_middle_A": [{"Zr": -0.23, "O": 0.09}, {"Zr": -0.19, "O": {"least": 0.02, "greatest": 0.15}}]}, "structure": {"cell": {"a": 3.587, "b": 3.604, "c": 15.612}, "sites": [["Zr", "1a", 0, 0, 0], ["Zr", "1a", 0, 0, 0.3313], ["Zr", "1a", 0, 0, 0.6645], ["Zr", "1d", 0.5, 0.5, 0.1665], ["Zr", "1d", 0.5, 0.5, 0.4969], ["Zr", "1d", 0.5, 0.5, 0.8319], ["O", "1b", 0, 0.5, 0.0655], ["O", "1b", 0, 0.5, 0.2337], ["O", "1b", 0, 0.5, 0.3972], ["O", "1b", 0, 0.5, 0.5641], ["O", "1b", 0, 0.5, 0.7311], ["O", "1b", 0, 0.5, 0.8984], ["O", "1c", 0.5, 0, 0.1046], ["O", "1c", 0.5, 0, 0.4311], ["O", "1c", 0.5, 0, 0.5989], ["O", "1c", 0.5, 0, 0.7669], ["O", "1c", 0.5, 0, 0.9351]], "relaxed_in": "r²SCAN", "starting_structure": "a calculated one from the Alexandria database", "slab": {"atoms": 85, "thickness_A": 18.0, "surface_cell": {"a": 3.59, "b": 15.61, "gamma": 90.0}}}, "ground_state": {"method": "r²SCAN", "program": "dft", "energy_above_hull_meV_per_atom": 82, "magnetic_order": "none"}, "notes_on_the_results": {"notes": ["The surface energy isn't converged with thickness: a thinner slab gives 1.55 J/m².", "The surface stress isn't converged with thickness: a thinner slab gives 3.4 N/m.", "The remaining notes are on the crystal's structure and ground state.", "Learned potentials relaxed some other structures of this formula and put them higher, and DFT didn't calculate them, so one may still be lower.", "At its size, the gap in r²SCAN is typically 20 to 40% too narrow, by our tests, and can be under half the real one."]}, "run_times": {"this_property": ["The learned potential PET-OMat, first guess at the structure, which DFT may not use (17 atoms): 10 s on 4 vCPUs (AMD EPYC).", "The learned potential PET-OMat, screening and relaxations of candidate slabs, 5 runs (at most 128 atoms): from 70 s (1 face) to 5.3 min (13 faces) on 16 vCPUs, summing to 13 min.", "r²SCAN single point, 23 runs: from 14 s (51 atoms, 10 k-points, cell with vacuum) to 13 min (170 atoms, 32 k-points, cell with vacuum) on 16 vCPUs (AMD EPYC), summing to 35 min.", "r²SCAN single point, 4 runs: from 25 s to 31 s (both of those: 17 atoms, 160 k-points) on 4 vCPUs (AMD EPYC), summing to 1.9 min.", "r²SCAN single point, 2 runs: 20 s (17 atoms, 192 k-points) and 70 s (34 atoms, 80 k-points) on 4 vCPUs (AMD EPYC).", "r²SCAN relaxation in a fixed cell, 8 runs (14 k-points, cell with vacuum): from 29 s (51 atoms, 7 steps) to 4.0 min (85 atoms, 10 steps) on 16 vCPUs (AMD EPYC), summing to 16 min.", "r²SCAN single point with band energies, 4 runs (85 atoms, 16 k-points, cell with vacuum): from 1.8 min to 2.1 min (both of those: bands at 21 k-points) on 16 vCPUs (AMD EPYC), summing to 8.0 min.", "r²SCAN single point with band energies (17 atoms, 98 k-points, bands at 1 k-point): 15 s on 4 vCPUs (AMD EPYC).", "HSE06 single point with band energies (17 atoms, 98 k-points, bands at 6 k-points): 49 s on 16 vCPUs (AMD EPYC).", "HSE06 single point, 4 runs (51 atoms, cell with vacuum): from 62 s (5 k-points) to 3.2 min (10 k-points) on 16 vCPUs, summing to 8.0 min.", "Together these used 22 vCPU-hours.", "These runs were for 6 cuts of its faces together."]}}